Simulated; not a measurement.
{"formula": "NdMnO3", "space_group": "Pnma", "property": "phonon spectrum", "method": {"name": "harmonic phonons by finite displacements in r²SCAN+U", "program": "Our DFT code for the forces and phonopy 4.13 for the interpolation, with our own scripts for the force constants and sums", "known_error": "In our tests of r²SCAN on magnetic insulators, mostly with a U, the highest optical frequency at Γ, without any longitudinal shift, was typically 1% from the measured one and at worst 35% (17 crystals), and the entropy, which lacks the spins' part, up to 22% too low (4)."}, "notes": ["The force constants are from frozen waves at 8 distinct wavevectors, on a superlattice that is at least 10 Å across.", "The sums over the modes are given whether or not the crystal survives to each temperature, and leave out anharmonicity, thermal expansion and the spins' part.", "The sums also lack the part of the 4f electrons that are held in the core.", "An instability between the calculated wavevectors could be missed, as could a weak one to a uniform strain.", "The Debye temperature is that of a Debye spectrum with the same mean frequency, and can lie far from the usual one, which rests on the sound waves.", "The dispersion's lines are in the reciprocal axes of the conventional cell, and run from Γ up to the wave that doubles the primitive cell. A point with * is interpolated, which is least sure for the lowest branches, and can make a real mode imaginary. Without the LO–TO splitting, its longitudinal modes may be too low at ζ = 0, and any interpolated point is less sure.", "Wavevectors q are in the reciprocal axes of the conventional cell.", "Our tests of these vibrations against measurement had no crystal with a partly filled 4f shell in the core.", "The remaining notes are on the crystal's structure and ground state.", "Nd is calculated as trivalent, with its 4f electrons held in the core, so their moment and levels are left out. Its PAW file is pslibrary's, regenerated with an added f projector that was set by agreement with VASP.", "In our tests on oxides, the gap in r²SCAN with a U missed measured ones by 0.5 eV on average, and was about as often too wide as too narrow.", "r²SCAN+U can choose the wrong magnetic order, or give one to a crystal that really has none."], "caution": "Some of these results are doubtful; see the notes after them.", "structure": {"cell": {"a": 5.852, "b": 7.595, "c": 5.435}, "sites": [["Nd", "4c", 0.0709, 0.25, 0.4853], ["Mn", "4a", 0, 0, 0], ["O", "4c", 0.4769, 0.25, 0.5907], ["O", "8d", 0.1838, 0.5456, 0.7145]], "relaxed_in": "r²SCAN+U (U = 1.7 eV on Mn)", "starting_structure": "a calculated one from the Materials Project"}, "values": {"has_imaginary_modes": false, "highest_frequency_cm-1": 638, "optical_frequencies_at_gamma_cm-1": [93, 109, 111, 115, 121, 145, 151, 163, 173, 174, 182, 186, 191, 199, 199, 234, 245, 259, 261, 264, 270, 279, 284, 293, 295, 298, 303, 321, 324, 332, 332, 332, 336, 339, 343, 364, 372, 390, 417, 437, 446, 450, 452, 463, 474, 475, 495, 510, 526, 531, 551, 551, 552, 558, 561, 568, 601], "frequencies_at_zone_boundary_cm-1": {"q = (1/2, 0, 1/2)": [68, 68, 103, 103, 112, 112, 114, 114, 116, 116, 155, 155, 173, 173, 190, 190, 210, 210, 233, 233, 249, 249, 279, 279, 286, 286, 294, 294, 310, 310, 335, 335, 340, 340, 352, 352, 370, 370, 383, 383, 392, 392, 405, 405, 435, 435, 499, 499, 514, 514, 529, 529, 539, 539, 559, 559, 576, 576, 581, 581], "q = (0, 1/2, 0)": [76, 76, 76, 76, 116, 116, 125, 125, 133, 133, 141, 141, 187, 187, 188, 188, 223, 223, 240, 240, 252, 252, 262, 262, 275, 275, 297, 297, 305, 305, 320, 320, 333, 333, 344, 344, 359, 359, 399, 399, 416, 416, 447, 447, 451, 451, 469, 469, 487, 487, 494, 494, 534, 534, 543, 543, 579, 579, 627, 627], "q = (1/2, 0, 0)": [79, 79, 87, 87, 107, 107, 127, 127, 130, 130, 132, 132, 176, 176, 201, 201, 221, 221, 229, 229, 243, 243, 264, 264, 293, 293, 299, 299, 316, 316, 329, 329, 334, 334, 350, 350, 376, 376, 380, 380, 421, 421, 432, 432, 450, 450, 476, 476, 497, 497, 508, 508, 529, 529, 555, 555, 577, 577, 601, 601], "q = (1/2, 1/2, 0)": [83, 83, 83, 83, 101, 101, 101, 101, 142, 142, 142, 142, 206, 206, 206, 206, 220, 220, 220, 220, 248, 248, 248, 248, 292, 292, 292, 292, 315, 315, 315, 315, 366, 366, 366, 366, 380, 380, 380, 380, 419, 419, 419, 419, 477, 477, 477, 477, 487, 487, 487, 487, 520, 520, 520, 520, 607, 607, 607, 607], "q = (0, 0, 1/2)": [85, 85, 87, 87, 95, 95, 124, 124, 130, 130, 147, 147, 178, 178, 205, 205, 209, 209, 235, 235, 250, 250, 263, 263, 275, 275, 299, 299, 300, 300, 307, 307, 327, 327, 360, 360, 370, 370, 390, 390, 414, 414, 416, 416, 433, 433, 485, 485, 501, 501, 525, 525, 528, 528, 554, 554, 603, 603, 604, 604], "q = (1/2, 1/2, 1/2)": [85, 85, 85, 85, 103, 103, 103, 103, 136, 136, 136, 136, 196, 196, 196, 196, 240, 240, 240, 240, 252, 252, 252, 252, 272, 272, 272, 272, 315, 315, 315, 315, 363, 363, 363, 363, 378, 378, 378, 378, 408, 408, 408, 408, 453, 453, 453, 453, 503, 503, 503, 503, 559, 559, 559, 559, 587, 587, 587, 587], "q = (0, 1/2, 1/2)": [85, 85, 101, 101, 102, 102, 114, 114, 122, 122, 126, 126, 212, 212, 214, 214, 219, 219, 229, 229, 247, 247, 251, 251, 263, 263, 282, 282, 311, 311, 316, 316, 326, 326, 344, 344, 397, 397, 398, 398, 405, 405, 429, 429, 462, 462, 463, 463, 488, 488, 502, 502, 526, 526, 542, 542, 612, 612, 615, 615]}, "dispersion_cm-1": {"(ζ, 0, 0)": {"ζ = 0": [0, 0, 0, 93, 109, 111, 115, 121, 145, 151, 163, 173, 174, 182, 186, 191, 199, 199, 234, 245, 259, 261, 264, 270, 279, 284, 293, 295, 298, 303, 321, 324, 332, 332, 333, 336, 339, 343, 364, 372, 390, 417, 437, 446, 450, 452, 463, 474, 475, 495, 510, 526, 531, 551, 551, 552, 558, 561, 568, 601], "ζ = 1/4*": [46, 50, 54, 95, 100, 118, 122, 122, 141, 142, 146, 149, 178, 178, 197, 198, 207, 208, 222, 248, 253, 256, 265, 270, 280, 291, 297, 301, 313, 314, 316, 324, 329, 337, 343, 343, 356, 364, 377, 378, 388, 409, 433, 440, 457, 461, 466, 485, 488, 495, 501, 513, 519, 547, 551, 556, 560, 579, 584, 604], "ζ = 1/2": [79, 79, 87, 87, 107, 107, 127, 127, 130, 130, 132, 132, 176, 176, 201, 201, 221, 221, 229, 229, 243, 243, 264, 264, 293, 293, 299, 299, 316, 316, 329, 329, 334, 334, 350, 350, 376, 376, 380, 380, 421, 421, 432, 432, 450, 450, 476, 476, 497, 497, 508, 508, 529, 529, 555, 555, 577, 577, 601, 601]}, "(0, ζ, 0)": {"ζ = 0": [0, 0, 0, 93, 109, 111, 115, 121, 145, 151, 163, 173, 174, 182, 186, 191, 199, 199, 234, 245, 259, 261, 264, 270, 279, 284, 293, 295, 298, 303, 321, 324, 332, 332, 333, 336, 339, 343, 364, 372, 390, 417, 437, 446, 450, 452, 463, 474, 475, 495, 510, 526, 531, 551, 551, 552, 558, 561, 568, 601], "ζ = 1/4*": [40, 40, 70, 96, 102, 111, 112, 126, 137, 144, 155, 161, 179, 187, 188, 196, 206, 211, 232, 247, 255, 256, 259, 277, 281, 283, 287, 292, 302, 305, 319, 329, 329, 336, 340, 342, 343, 348, 381, 382, 416, 424, 439, 442, 448, 454, 465, 473, 479, 482, 499, 519, 528, 539, 540, 549, 573, 574, 581, 632], "ζ = 1/2": [76, 76, 76, 76, 116, 116, 125, 125, 133, 133, 141, 141, 187, 187, 188, 188, 223, 223, 240, 240, 252, 252, 262, 262, 275, 275, 297, 297, 305, 305, 320, 320, 333, 333, 344, 344, 359, 359, 399, 399, 416, 416, 447, 447, 451, 451, 469, 469, 487, 487, 494, 494, 534, 534, 543, 543, 579, 579, 627, 627]}, "(0, 0, ζ)": {"ζ = 0": [0, 0, 0, 93, 109, 111, 115, 121, 145, 151, 163, 173, 174, 182, 186, 191, 199, 199, 234, 245, 259, 261, 264, 270, 279, 284, 293, 295, 298, 303, 321, 324, 332, 332, 333, 336, 339, 343, 364, 372, 390, 417, 437, 446, 450, 452, 463, 474, 475, 495, 510, 526, 531, 551, 551, 552, 558, 561, 568, 601], "ζ = 1/4*": [47, 52, 96, 98, 100, 106, 113, 117, 129, 142, 150, 158, 175, 184, 193, 194, 209, 212, 237, 243, 250, 251, 269, 275, 275, 281, 282, 298, 300, 308, 311, 319, 328, 328, 345, 349, 353, 357, 369, 375, 410, 410, 424, 425, 447, 461, 462, 498, 500, 502, 505, 517, 519, 542, 551, 558, 562, 585, 598, 607], "ζ = 1/2": [85, 85, 87, 87, 95, 95, 124, 124, 130, 130, 147, 147, 178, 178, 205, 205, 209, 209, 235, 235, 250, 250, 263, 263, 275, 275, 299, 299, 300, 300, 307, 307, 327, 327, 360, 360, 370, 370, 390, 390, 414, 414, 416, 416, 433, 433, 485, 485, 501, 501, 525, 525, 528, 528, 554, 554, 603, 603, 604, 604]}}, "density_of_states": {"bin_width_cm-1": 40, "percent_of_modes": [0, 2, 10, 7, 5, 8, 9, 9, 9, 7, 7, 5, 8, 6, 5, 2]}, "mean_frequency_cm-1": 323, "mean_frequency_by_element_cm-1": {"Nd": 138, "Mn": 285, "O": 397}, "debye_temperature_of_the_mean_frequency_K": 619, "widest_gap_cm-1": 0, "zero_point_energy_meV_per_atom": 60.1, "vibrational_free_energy_meV_per_atom": {"50 K": 60, "100 K": 58, "200 K": 49, "298 K": 32, "600 K": -58, "1000 K": -233}, "vibrational_entropy_J_per_K_mol_atoms": {"50 K": 1.2, "100 K": 4.7, "200 K": 13.1, "298 K": 20.3, "600 K": 35.7, "1000 K": 48.0}, "isochoric_heat_capacity_J_per_K_mol_atoms": {"50 K": 2.8, "100 K": 8.0, "200 K": 16.1, "298 K": 20.0, "600 K": 23.5, "1000 K": 24.4}, "isochoric_specific_heat_at_298_K_J_per_g_K": 0.404, "mean_on_site_force_constant_N_per_m": {"Nd": 204, "Mn": 318, "O": 163}, "rms_displacement_along_one_axis_at_298_K_Å": {"Nd": 0.069, "Mn": 0.064, "O": 0.079}, "rms_displacement_along_one_axis_at_0_K_Å": {"Nd": 0.032, "Mn": 0.037, "O": 0.056}, "rms_displacement_by_axis_at_298_K_Å": {"Nd": {"a": 0.073, "b": 0.066, "c": 0.068}, "Mn": {"a": 0.074, "b": 0.059, "c": 0.059}, "O": {"a": 0.086, "b": 0.076, "c": 0.075}}}, "measured": ["Measured: highest zone-centre phonon 606.2 cm⁻¹ (polarized micro-Raman at room temperature)."], "ground_state": {"method": "r²SCAN+U", "program": "our DFT code", "energy_above_hull_meV_per_atom": 0, "magnetic_order_without_4f_moments": "ferromagnetic"}, "notes_on_the_results": {"notes": ["With so small a gap the electrons are smeared by 0.15 eV, as a metal's are, which can put some of them across it.", "The band gap in r²SCAN+U is too small for Born charges, so the LO–TO splitting is left out near Γ, and the top of each band of modes may be too low. So may the highest frequency, and any gap between the bands may be too wide or not be real.", "The zone's boundary is listed only where a wave doubles the cell. The softest mode there has 79% of its kinetic energy on Nd, 11% on Mn and 10% on O. Nd moves furthest.", "The spectrum has no gap wider than 6 cm⁻¹.", "The forces are those of its calculated ferromagnetic order at 0 K.", "The remaining notes are on the crystal's structure and ground state.", "The crystal's relaxation began in space group P2_1/c with 20 atoms in the primitive cell, and ended within 0.03 Å of the higher symmetry of space group Pnma.", "The gap depends on the magnetic order: on the k-points of the final runs in r²SCAN+U, an order with opposed spins at +5.6 meV per Mn has a gap about 1.1 eV wider than the given order's."]}, "run_times": {"this_property": ["Our DFT code, r²SCAN+U single point, 81 runs (spin-polarised): from 13 s (20 atoms, 192 k-points) to 6.2 min (40 atoms, 96 k-points) on 16 vCPUs, summing to 3.5 h.", "phonopy, phonon spectrum and thermal properties from given force constants (20 atoms): 2 s on 4 vCPUs (Intel Xeon).", "phonopy, phonon density of states from given force constants (20 atoms): 2 s on 4 vCPUs (Intel Xeon).", "phonopy, phonon dispersion from given force constants (20 atoms): 1 s on 4 vCPUs (Intel Xeon).", "Together these used 56 vCPU-hours."]}}